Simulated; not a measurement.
{"series": "Binding of NH₂OH, to give Cr(III) with n × hydroxylamine, at a net charge of +3", "what_changes": "the number of ligands, n", "about": "These values are gathered from the members' own records, and the series may have further members that aren't given here. A pair of members is compared in the methods that have both. The methods disagree on it if two put it in opposite orders, each by more than any stated margin, and it's otherwise too close to tell if one is within that margin. Signs are counted likewise. A percentage is null where the mean size is within the margin. Agreement between methods doesn't show that they're right.", "quantities": [{"quantity": "log₁₀ K of binding, with 12 outer waters", "methods_and_checks": ["Single points in def2-TZVPD and SMD water, with any CCSD(T) in a local approximation (DLPNO) and near its basis limit, on B3LYP-D4's structures and vibrations of the lowest forms that a learned potential proposed, at 25 °C. Any CCSD(T) has ωB97M-V's outer waters. All methods share their arrangements, which scatter by about 6 kJ/mol a solute, so small differences between members may be chance. Against 553 binding constants that were measured, or follow from measured constants, ωB97M-V's values with 12 outer waters were 2.5 powers of ten off on average (50% of their mean size), with a mean error of +1.8. The other methods' average misses were: PBE0-D3(BJ) 3.3, r²SCAN-D4 2.9, CCSD(T) 2.5 (on 131). Between like-charged cases that differ only in the ion or the ligand, the 2741 changes were off by 67% of their measured mean size, and 92% of the 1754 of a power of ten or more had the right sign. Within one oxidation state, the 2708 changes were off by 67% of their measured mean size, and 92% of the 1736 of a power of ten or more had the right sign. The check of ωB97M-V, whose marks were 2 powers of ten, 50% and 85%, was missed."], "members": [{"member": "n = 1", "note": "[Cr(H₂O)₆]³⁺ + NH₂OH ⇌ [Cr(NH₂OH)(H₂O)₅]³⁺ + H₂O.", "ωB97M-V": 5.0, "PBE0-D3(BJ)": 4.8, "r²SCAN-D4": 5.0}, {"member": "n = 2", "note": "[Cr(NH₂OH)(H₂O)₅]³⁺ + NH₂OH ⇌ [Cr(NH₂OH)₂(H₂O)₄]³⁺ + H₂O.", "ωB97M-V": 4.1, "PBE0-D3(BJ)": 5.7, "r²SCAN-D4": 5.4}], "agreement": {"margin": 0.5, "all methods": {"on_each_member's_sign": {"agree": 2, "disagree": 0}, "on_each_pair's_order": {"agree": 0, "disagree": 1}}, "PBE0-D3(BJ) against ωB97M-V": {"on_each_member's_sign": {"agree": 2, "disagree": 0}, "on_each_pair's_order": {"agree": 0, "disagree": 1}, "mean_difference": 0.7, "mean_absolute_difference_as_percent_of_the_mean_size": 19.8, "mean_absolute_difference_in_changes_between_members_as_percent_of_their_mean_size": 200.0}, "r²SCAN-D4 against ωB97M-V": {"on_each_member's_sign": {"agree": 2, "disagree": 0}, "on_each_pair's_order": {"agree": 0, "disagree": 0, "too_close_to_tell": 1}, "mean_difference": 0.65, "mean_absolute_difference_as_percent_of_the_mean_size": 14.3, "mean_absolute_difference_in_changes_between_members_as_percent_of_their_mean_size": 144.4}}}, {"quantity": "log₁₀ K of binding, with no outer waters", "methods_and_checks": ["Single points in def2-TZVPD and SMD water, with any CCSD(T) in a local approximation (DLPNO) and near its basis limit, on B3LYP-D4's structures and vibrations of the lowest forms that a learned potential proposed, at 25 °C. Each species' form was chosen by ωB97M-V, allowing for outer waters, and so needn't be its lowest without them, or in another method. Against 553 binding constants that were measured, or follow from measured constants, ωB97M-V's values with no outer waters were 9.3 powers of ten off on average (185% of their mean size), with a mean error of +9.3. The other methods' average misses were: PBE0-D3(BJ) 10.0, r²SCAN-D4 10.1, LC-ωPBE-D3(BJ) 10.4, CCSD(T) 9.1 (on 188). Between like-charged cases that differ only in the ion or the ligand, the 2741 changes were off by 121% of their measured mean size, and 93% of the 1754 of a power of ten or more had the right sign. Within one oxidation state, the 2708 changes were off by 120% of their measured mean size, and 93% of the 1736 of a power of ten or more had the right sign. The check of ωB97M-V, whose marks were 2 powers of ten, 50% and 85%, was missed."], "members": [{"member": "n = 1", "note": "[Cr(H₂O)₆]³⁺ + NH₂OH ⇌ [Cr(NH₂OH)(H₂O)₅]³⁺ + H₂O.", "ωB97M-V": 6.8, "PBE0-D3(BJ)": 8.0, "r²SCAN-D4": 8.5, "LC-ωPBE-D3(BJ)": 7.7}, {"member": "n = 2", "note": "[Cr(NH₂OH)(H₂O)₅]³⁺ + NH₂OH ⇌ [Cr(NH₂OH)₂(H₂O)₄]³⁺ + H₂O.", "ωB97M-V": 6.7, "PBE0-D3(BJ)": 7.8, "r²SCAN-D4": 8.3, "LC-ωPBE-D3(BJ)": 7.6}], "agreement": {"margin": 0.5, "all methods": {"on_each_member's_sign": {"agree": 2, "disagree": 0}, "on_each_pair's_order": {"agree": 0, "disagree": 0, "too_close_to_tell": 1}}, "PBE0-D3(BJ) against ωB97M-V": {"on_each_member's_sign": {"agree": 2, "disagree": 0}, "on_each_pair's_order": {"agree": 0, "disagree": 0, "too_close_to_tell": 1}, "mean_difference": 1.15, "mean_absolute_difference_as_percent_of_the_mean_size": 17.0, "mean_absolute_difference_in_changes_between_members_as_percent_of_their_mean_size": null}, "r²SCAN-D4 against ωB97M-V": {"on_each_member's_sign": {"agree": 2, "disagree": 0}, "on_each_pair's_order": {"agree": 0, "disagree": 0, "too_close_to_tell": 1}, "mean_difference": 1.65, "mean_absolute_difference_as_percent_of_the_mean_size": 24.4, "mean_absolute_difference_in_changes_between_members_as_percent_of_their_mean_size": null}, "LC-ωPBE-D3(BJ) against ωB97M-V": {"on_each_member's_sign": {"agree": 2, "disagree": 0}, "on_each_pair's_order": {"agree": 0, "disagree": 0, "too_close_to_tell": 1}, "mean_difference": 0.9, "mean_absolute_difference_as_percent_of_the_mean_size": 13.3, "mean_absolute_difference_in_changes_between_members_as_percent_of_their_mean_size": null}}}, {"quantity": "the product's shortest bond from the centre to that ligand, in Å", "methods_and_checks": ["B3LYP-D4 in C-PCM water, with no outer waters. Each species' form was chosen by ωB97M-V, allowing for outer waters, and so needn't be its lowest without them, or in another method."], "members": [{"member": "n = 1", "note": "In [Cr(NH₂OH)(H₂O)₅]³⁺.", "B3LYP-D4": 1.909}, {"member": "n = 2", "note": "In [Cr(NH₂OH)₂(H₂O)₄]³⁺.", "B3LYP-D4": 1.919}]}]}